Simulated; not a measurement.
{"formula": "SrLaON", "space_group": "P4/mmm", "property": "electric field gradients and quadrupole couplings", "method": {"name": "r²SCAN", "program": "dft", "known_error": "In our tests on 74 crystals, 83 quadrupole couplings of various elements lay typically 10% from the measured ones, and within 25% four times in five, though small ones can be far off."}, "notes": ["The gradients are for atoms at rest. Vzz is the tensor's principal value of largest size. A coupling is the size of eQVzz/h, for the isotope's tabulated quadrupole moment Q (Stone, IAEA, INDC(NDS)-0833, 2021)."], "values": {"sites": {"Sr": {"Vzz_1e21_V_per_m2": -6.21, "asymmetry": 0.0, "isotope": "87Sr", "quadrupole_coupling_size_MHz": 45.8, "highest_NQR_line_MHz": 7.63}, "La": {"Vzz_1e21_V_per_m2": 14.7, "asymmetry": 0.0, "isotope": "139La", "quadrupole_coupling_size_MHz": 73.1, "highest_NQR_line_MHz": 15.7}, "O": {"Vzz_1e21_V_per_m2": 0.24, "asymmetry": 0.0, "isotope": "17O", "quadrupole_coupling_size_MHz": 0.148, "highest_NQR_line_MHz": 0.044}, "N": {"Vzz_1e21_V_per_m2": 1.45, "asymmetry": 0.0, "Vzz_axis": "along c (towards a neighbouring Sr)", "isotope": "14N", "quadrupole_coupling_size_MHz": 0.716, "highest_NQR_line_MHz": 0.537}}}, "structure": {"cell": {"a": 3.692, "c": 5.273}, "sites": [["Sr", "1a", 0, 0, 0], ["La", "1d", 0.5, 0.5, 0.5], ["O", "1c", 0.5, 0.5, 0], ["N", "1b", 0, 0, 0.5]], "relaxed_in": "r²SCAN", "starting_structure": "a calculated one from the Open Quantum Materials Database"}, "ground_state": {"method": "r²SCAN", "program": "dft", "energy_above_hull_meV_per_atom": 41, "magnetic_order": "none"}, "notes_on_the_results": {"notes": ["By Löwdin's projections, N's p orbital along the axis of Vzz holds 1.38 electrons, and the two across it 1.40 each on average. These counts move charge from anions to cations, so they compare only between sites with like neighbours, and to about 0.03 electron. In our tests an imbalance of under 0.2 electron followed the gradient poorly.", "The remaining notes are on the crystal's structure and ground state.", "At its size, the gap in r²SCAN is typically 20 to 40% too narrow, by our tests, and can be under half the real one."]}, "run_times": {"this_property": ["r²SCAN single point with electric field gradients (4 atoms, 490 k-points): 7 s on 4 vCPUs (AMD EPYC).", "r²SCAN single point (4 atoms, 490 k-points): 6 s on 4 vCPUs (AMD EPYC).", "Together these used 52 vCPU-seconds."]}}